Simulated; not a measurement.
{"material": "KNbO₃/La₀.₅Bi₀.₅Ga₀.₅Sc₀.₅O₃ on KNbO₃(001)", "family": "junctions of perovskite oxides", "design": {"substrate": "KNbO3", "face": "001", "first": "KNbO3", "second": "La0.5Bi0.5Ga0.5Sc0.5O3"}, "junction": "KNbO₃/La₀.₅Bi₀.₅Ga₀.₅Sc₀.₅O₃ on KNbO₃(001)", "structure": "perovskite", "substrate": "KNbO₃", "face": "(001)", "method": {"program": "dft", "version": "0.2.0 for most permittivities and relaxations of superlattices", "settings": "PAW at 520 eV. Each layer is relaxed in r²SCAN as a strained bulk crystal. Its band edges are those of a dielectric-dependent hybrid, which is PBE0 with its share of exact exchange set once to the inverse of the layer's electronic permittivity in r²SCAN. r²SCAN adds the shifts from a finer k-mesh and from spin–orbit coupling. The potentials at the atoms of an r²SCAN superlattice line up the two layers, whose middles are held while the interfaces relax, and the barriers are the mean of its two interfaces'."}, "check_against_measurements": {"summary": "The barrier for holes was compared with five measured junctions (Schafranek et al., 2011; Treske et al., 2015; Baniecki et al., 2017; Kim et al., 2019; Hoffmann et al., 2026), which are too few for a verdict. Two of the five are photoemission values that their authors think 0.3 and 0.4 eV too small, and two more junctions were left out since laboratories disagree. Its mean error was 0.58 eV in a value, more than the measured values' mean size of 0.34 eV, and 0.43 eV in a change between two junctions, which beats predicting no change (0.73 eV) only through one of the five. Two barriers calculated as 1.1 eV were measured as 0.16 and 0.30 eV, and one calculated as −0.54 eV as 0.15 eV. HSE06, which hadn't been chosen beforehand, did better on the same five, with 0.37 eV in a value and 0.16 eV in a change. The barrier for electrons did worse than predicting no change, with a mean error of 1.2 eV on six junctions, whose values were derived from valence offsets and gaps, or from tunnelling fits that their authors call underestimates (Kim et al., 2017 and 2019; Cho et al., 2021). Alloys and the gaps are unchecked.", "properties": {"barrier for holes": {"bar": "missed, with too few cases, an error in a change of 0.43 eV, against a bar of 0.35 and 0.73 for predicting no change, and an error in a value of 0.58 eV, against a bar of 0.17", "least_change_taken_as_resolved": "0.75 eV"}}, "failed": {"barrier for electrons": "an error in a change of 0.83 eV, against a bar of 0.13 and 0.27 for predicting no change"}}, "warnings": "An alloy is one small ordered cell, the interfaces are undoped, and the atoms don't vibrate. Whether a layer could be grown, or would relax its strain, separate or take another structure, is untested. Each bulk layer keeps a centre of inversion, so a ferroelectric is calculated unpolarised. The superlattice's free planes can polarise. In five junctions with a titanate, barring their moves in the plane changed the r²SCAN line-up by up to 0.05 eV. Relaxed in the DFT code's r²SCAN, eleven alloys' lattice constants lay from 0.1% below to 0.8% above the interpolated ones, so an alloy's strains can be out by that much. Two B cations in equal amounts are in rock-salt order, whose gap may be far from a random alloy's. The layers share an AO plane at one interface and a BO₂ plane at the other, and the barriers are the mean of the two. Those planes leave no charge even where the cations' valences differ, so any electron gas is left out.", "definitions": "The barrier for electrons is the second layer's conduction edge less the first's, and that for holes is the first's valence edge less the second's. Of the four methods, the last is the result, and the only one that the check against measurements speaks of. The substrate only sets the lattice in the plane. Strain is positive under tension, against a lattice that in an alloy is interpolated linearly between calculated ones.", "barriers_from_the_first_layer_into_the_second_eV": {"r²SCAN": {"electrons": 2.247, "holes": -0.582}, "HSE06": {"electrons": 2.271, "holes": -0.79}, "dielectric-dependent hybrid": {"electrons": 2.278, "holes": -0.664}, "that hybrid with spin–orbit coupling": {"electrons": 1.616, "holes": -0.659}}, "calculated_alignment": "staggered (type II)", "layers": [{"material": "KNbO₃", "is_an_ordered_model_of_an_alloy": false, "strains_along_the_cell_vectors_in_the_plane_percent": [0.0, 0.0], "principal_strains_in_the_plane_percent": [0.0, 0.0], "strain_along_the_growth_percent": 0.0, "mean_bonds_A": {"Nb–O": 1.998}, "mean_B_O_B_angles_degrees": {"in the plane": 180.0, "across the plane": 180.0}, "electronic_permittivity_r2scan": 5.73, "share_of_exact_exchange": 0.174, "orbitals_of_the_edges_r2scan": {"valence": {"O 2p": 1.0}, "conduction": {"Nb 4d": 1.0}}, "gap_eV": {"r²SCAN": 1.947, "HSE06": 2.828, "dielectric-dependent hybrid": 2.934, "that hybrid with spin–orbit coupling": 2.889}, "structure_before_relaxing_A": {"symbols": ["O", "O", "O", "O", "O", "O", "O", "O", "O", "O", "O", "O", "Nb", "Nb", "Nb", "Nb", "K", "K", "K", "K"], "cell": [[5.652, 0.0, 0.0], [0.0, 5.652, 0.0], [0.0, 0.0, 7.992]], "positions": [[1.2717, 1.5543, -0.199828], [4.0977, 1.2717, 0.199828], [1.5543, 4.3803, -0.199828], [4.3803, 4.0977, 0.199828], [0.28256, 0.0, 1.998], [2.54344, 2.826, 1.998], [1.2717, 1.5543, 4.195828], [4.0977, 1.2717, 3.796172], [1.5543, 4.3803, 4.195828], [4.3803, 4.0977, 3.796172], [-0.28256, 0.0, 5.994], [3.10856, 2.826, 5.994], [0.0, 0.0, 0.0], [2.826, 2.826, 0.0], [0.0, 0.0, 3.996], [2.826, 2.826, 3.996], [2.826, 0.0, 1.998], [0.0, 2.826, 1.998], [2.826, 0.0, 5.994], [0.0, 2.826, 5.994]]}, "structure_after_relaxing_A": {"symbols": ["O", "O", "O", "O", "O", "O", "O", "O", "O", "O", "O", "O", "Nb", "Nb", "Nb", "Nb", "K", "K", "K", "K"], "cell": [[5.652, 0.0, 0.0], [0.0, 5.652, 0.0], [0.0, 0.0, 7.992261]], "positions": [[1.413109, 1.412932, 7.992041], [4.239109, 1.413068, 0.00022], [1.412891, 4.238932, 7.992041], [4.238891, 4.239068, 0.00022], [-0.000508, -0.000347, 1.998065], [2.826508, 2.825653, 1.998065], [1.413109, 1.412932, 3.99635], [4.239109, 1.413068, 3.99591], [1.412891, 4.238932, 3.99635], [4.238891, 4.239068, 3.99591], [5.652508, 0.000347, 5.994196], [2.825492, 2.826347, 5.994196], [0.0, -0.0, 0.0], [2.826, 2.826, 0.0], [0.0, -0.0, 3.99613], [2.826, 2.826, 3.99613], [2.825328, -0.000307, 1.998065], [0.000672, 2.825693, 1.998065], [2.826672, 0.000307, 5.994196], [-0.000672, 2.826307, 5.994196]]}}, {"material": "La₀.₅Bi₀.₅Ga₀.₅Sc₀.₅O₃", "is_an_ordered_model_of_an_alloy": true, "strains_along_the_cell_vectors_in_the_plane_percent": [0.82, 0.82], "principal_strains_in_the_plane_percent": [0.82, 0.82], "strain_along_the_growth_percent": -0.61, "mean_bonds_A": {"Ga–O": 2.008, "Sc–O": 2.105}, "mean_B_O_B_angles_degrees": {"in the plane": 150.9, "across the plane": 150.0}, "electronic_permittivity_r2scan": 5.38, "share_of_exact_exchange": 0.186, "orbitals_of_the_edges_r2scan": {"valence": {"O 2p": 0.813, "La 4f": 0.008, "Bi 6s": 0.161}, "conduction": {"O 2s": 0.058, "O 2p": 0.131, "Ga 4s": 0.009, "Ga 4p": 0.013, "Sc 3d": 0.088, "La 5d": 0.062, "La 4f": 0.016, "Bi 6p": 0.617}}, "gap_eV": {"r²SCAN": 3.611, "HSE06": 4.31, "dielectric-dependent hybrid": 4.549, "that hybrid with spin–orbit coupling": 3.846}, "structure_before_relaxing_A": {"symbols": ["O", "O", "O", "O", "O", "O", "O", "O", "O", "O", "O", "O", "Ga", "Sc", "Sc", "Ga", "La", "Bi", "La", "Bi"], "cell": [[5.652, 0.0, 0.0], [0.0, 5.652, 0.0], [0.0, 0.0, 7.889223]], "positions": [[1.2717, 1.5543, -0.197233], [4.0977, 1.2717, 0.197233], [1.5543, 4.3803, -0.197233], [4.3803, 4.0977, 0.197233], [0.282597, 0.0, 1.972306], [2.543403, 2.826, 1.972306], [1.2717, 1.5543, 4.141844], [4.0977, 1.2717, 3.747379], [1.5543, 4.3803, 4.141844], [4.3803, 4.0977, 3.747379], [-0.282597, 0.0, 5.916917], [3.108597, 2.826, 5.916917], [0.0, 0.0, 0.0], [2.826, 2.826, 0.0], [0.0, 0.0, 3.944611], [2.826, 2.826, 3.944611], [2.826, 0.0, 1.972306], [0.0, 2.826, 1.972306], [2.826, 0.0, 5.916917], [0.0, 2.826, 5.916917]]}, "structure_after_relaxing_A": {"symbols": ["O", "O", "O", "O", "O", "O", "O", "O", "O", "O", "O", "O", "Ga", "Sc", "Sc", "Ga", "La", "Bi", "La", "Bi"], "cell": [[5.652, 0.0, 0.0], [0.0, 5.652, 0.0], [0.003061, 0.022903, 7.880011]], "positions": [[1.117663, 1.668389, 7.481794], [4.003769, 1.11976, 0.314655], [1.651292, 4.555142, 7.565356], [4.537397, 4.006513, 0.398216], [0.467658, 0.179257, 1.913505], [2.276228, 2.926426, 2.02305], [1.209713, 1.705171, 4.36051], [3.930834, 1.187153, 3.627083], [1.724227, 4.48775, 4.252927], [4.445348, 3.969731, 3.519501], [5.187403, -0.156355, 5.966506], [3.378833, 2.748477, 5.856961], [0.0, -0.0, -0.0], [2.826, 2.826, -0.0], [0.00153, 0.011451, 3.940005], [2.82753, 2.837451, 3.940005], [2.862739, -0.209755, 1.979063], [-0.043073, 2.613242, 1.956086], [2.792322, 0.232657, 5.900948], [0.046134, 3.061661, 5.923925]]}}], "superlattice": {"thicknesses_A": {"KNbO₃": 22.0, "La₀.₅Bi₀.₅Ga₀.₅Sc₀.₅O₃": 25.6}, "atoms_held": [1, 3, 6, 8, 11, 14, 17, 20, 23, 26, 29, 31, 34, 36, 39, 42, 45, 48, 51, 53, 56, 59, 63, 66, 70, 73, 76, 79, 82, 85, 89, 92, 95, 98, 102, 105, 108, 111, 115, 118], "structure_before_relaxing_A": {"symbols": ["O", "O", "O", "O", "O", "O", "O", "O", "O", "O", "O", "O", "O", "O", "O", "O", "O", "O", "O", "O", "O", "O", "O", "O", "O", "O", "O", "O", "O", "O", "O", "O", "O", "Nb", "Nb", "Nb", "Nb", "Nb", "Nb", "Nb", "Nb", "Nb", "Nb", "Nb", "K", "K", "K", "K", "K", "K", "K", "K", "K", "K", "K", "O", "O", "O", "O", "O", "O", "O", "O", "O", "O", "O", "O", "O", "O", "O", "O", "O", "O", "O", "O", "O", "O", "O", "O", "O", "O", "O", "O", "O", "O", "O", "O", "O", "O", "O", "O", "O", "O", "O", "Ga", "Ga", "Ga", "Sc", "Sc", "Sc", "Sc", "Sc", "Sc", "Sc", "Ga", "Ga", "Ga", "La", "La", "La", "Bi", "Bi", "Bi", "La", "La", "La", "La", "Bi", "Bi", "Bi"], "cell": [[5.652, 0.0, 0.0], [0.0, 5.652, 0.0], [0.009948, 0.074435, 47.588753]], "positions": [[1.423057, 1.487367, 47.588534], [1.413109, 1.412932, 7.992041], [1.413109, 1.412932, 15.984302], [4.239109, 1.413068, 7.992481], [4.239109, 1.413068, 15.984742], [1.422839, 4.313367, 47.588534], [1.412891, 4.238932, 7.992041], [1.412891, 4.238932, 15.984302], [4.238891, 4.239068, 7.992481], [4.238891, 4.239068, 15.984742], [5.651492, 5.651653, 1.998065], [5.651492, 5.651653, 9.990326], [5.651492, 5.651653, 17.982587], [2.826508, 2.825653, 1.998065], [2.826508, 2.825653, 9.990326], [2.826508, 2.825653, 17.982587], [1.413109, 1.412932, 3.99635], [1.413109, 1.412932, 11.988611], [1.413109, 1.412932, 19.980872], [4.239109, 1.413068, 3.99591], [4.239109, 1.413068, 11.988171], [4.239109, 1.413068, 19.980432], [1.412891, 4.238932, 3.99635], [1.412891, 4.238932, 11.988611], [1.412891, 4.238932, 19.980872], [4.238891, 4.239068, 3.99591], [4.238891, 4.239068, 11.988171], [4.238891, 4.239068, 19.980432], [5.652508, 5.652347, 5.994196], [5.652508, 5.652347, 13.986457], [2.825492, 2.826347, 5.994196], [2.825492, 2.826347, 13.986457], [2.825492, 2.826347, 21.978718], [-0.0, -0.0, 0.0], [5.652, 5.652, 7.992261], [5.652, 5.652, 15.984522], [2.826, 2.826, 7.992261], [2.826, 2.826, 15.984522], [5.652, 5.652, 3.99613], [5.652, 5.652, 11.988391], [5.652, 5.652, 19.980652], [2.826, 2.826, 3.99613], [2.826, 2.826, 11.988391], [2.826, 2.826, 19.980652], [2.825328, 5.651693, 1.998065], [2.825328, 5.651693, 9.990326], [2.825328, 5.651693, 17.982587], [0.000672, 2.825693, 1.998065], [5.652672, 2.825693, 9.990326], [5.652672, 2.825693, 17.982587], [2.826672, 5.652307, 5.994196], [2.826672, 5.652307, 13.986457], [5.651328, 2.826307, 5.994196], [5.651328, 2.826307, 13.986457], [5.651328, 2.826307, 21.978718], [1.115367, 1.651212, 23.550504], [1.118428, 1.674115, 31.430515], [1.121489, 1.697018, 39.310526], [4.004534, 1.125486, 24.263376], [4.007595, 1.148389, 32.143387], [4.010656, 1.171292, 40.023398], [4.003769, 1.11976, 0.314655], [1.648996, 4.537965, 23.634066], [1.652057, 4.560868, 31.514077], [1.655118, 4.583771, 39.394088], [4.538162, 4.012239, 24.346937], [4.541223, 4.035142, 32.226948], [4.544284, 4.058045, 40.106959], [4.537397, 4.006513, 0.398216], [0.468423, 0.184983, 25.862226], [0.471484, 0.207886, 33.742237], [0.474545, 0.230789, 41.622248], [2.276993, 2.932152, 25.971771], [2.280054, 2.955055, 33.851782], [2.283115, 2.977958, 41.731793], [1.210478, 1.710897, 28.309231], [1.213539, 1.7338, 36.189242], [1.2166, 1.756703, 44.069253], [3.931599, 1.192879, 27.575804], [3.93466, 1.215782, 35.455815], [3.937721, 1.238685, 43.335826], [1.724992, 4.493476, 28.201648], [1.728053, 4.516379, 36.081659], [1.731114, 4.539282, 43.96167], [4.446113, 3.975457, 27.468222], [4.449174, 3.99836, 35.348233], [4.452235, 4.021263, 43.228244], [5.185107, 5.478468, 22.035216], [5.188168, 5.501371, 29.915227], [5.191229, 5.524274, 37.795238], [5.19429, 5.547177, 45.675249], [3.379598, 2.754203, 29.805682], [3.382659, 2.777106, 37.685693], [3.38572, 2.800009, 45.565704], [5.652765, 5.657726, 23.948721], [5.655826, 5.680629, 31.828732], [5.658887, 5.703532, 39.708743], [2.826765, 2.831726, 23.948721], [2.829826, 2.854629, 31.828732], [2.832887, 2.877532, 39.708743], [2.826, 2.826, 0.0], [5.654295, 5.669177, 27.888726], [5.657356, 5.69208, 35.768737], [5.660417, 5.714983, 43.648748], [2.828295, 2.843177, 27.888726], [2.831356, 2.86608, 35.768737], [2.834417, 2.888983, 43.648748], [2.863504, 5.447971, 25.927784], [2.866565, 5.470874, 33.807795], [2.869626, 5.493777, 41.687806], [5.609692, 2.618968, 25.904807], [5.612753, 2.641871, 33.784818], [5.615814, 2.664774, 41.664829], [2.790026, 0.21548, 21.969658], [2.793087, 0.238383, 29.849669], [2.796148, 0.261286, 37.72968], [2.799209, 0.284189, 45.609691], [0.046899, 3.067387, 29.872646], [0.04996, 3.09029, 37.752657], [0.053021, 3.113193, 45.632668]]}, "structure_after_relaxing_A": {"symbols": ["O", "O", "O", "O", "O", "O", "O", "O", "O", "O", "O", "O", "O", "O", "O", "O", "O", "O", "O", "O", "O", "O", "O", "O", "O", "O", "O", "O", "O", "O", "O", "O", "O", "Nb", "Nb", "Nb", "Nb", "Nb", "Nb", "Nb", "Nb", "Nb", "Nb", "Nb", "K", "K", "K", "K", "K", "K", "K", "K", "K", "K", "K", "O", "O", "O", "O", "O", "O", "O", "O", "O", "O", "O", "O", "O", "O", "O", "O", "O", "O", "O", "O", "O", "O", "O", "O", "O", "O", "O", "O", "O", "O", "O", "O", "O", "O", "O", "O", "O", "O", "O", "Ga", "Ga", "Ga", "Sc", "Sc", "Sc", "Sc", "Sc", "Sc", "Sc", "Ga", "Ga", "Ga", "La", "La", "La", "Bi", "Bi", "Bi", "La", "La", "La", "La", "Bi", "Bi", "Bi"], "cell": [[5.652, 0.0, 0.0], [0.0, 5.652, 0.0], [0.009948, 0.074435, 47.588753]], "positions": [[1.244966, 1.542326, 47.223781], [1.413109, 1.412932, 7.992041], [1.407096, 1.440208, 15.963701], [4.239109, 1.413068, 7.992481], [4.236452, 1.443202, 15.999189], [1.555101, 4.524431, 47.243881], [1.412891, 4.238932, 7.992041], [1.412198, 4.264855, 15.962588], [4.238891, 4.239068, 7.992481], [4.236305, 4.266897, 15.998781], [5.749152, 5.666425, 1.986716], [5.651492, 5.651653, 9.990326], [5.705454, 5.634523, 17.975885], [2.739047, 2.848887, 2.081317], [2.826508, 2.825653, 9.990326], [2.757556, 2.81058, 17.971262], [1.405528, 1.421981, 4.051423], [1.413109, 1.412932, 11.988611], [1.449411, 1.31734, 20.10145], [4.244628, 1.428821, 3.989658], [4.239109, 1.413068, 11.988171], [4.211526, 1.33933, 19.877931], [1.400366, 4.267535, 4.050229], [1.412891, 4.238932, 11.988611], [1.450488, 4.230123, 20.106755], [4.249284, 4.273575, 3.989436], [4.238891, 4.239068, 11.988171], [4.234673, 4.2007, 19.914409], [5.635252, 5.660193, 6.005512], [5.652508, 5.652347, 13.986457], [2.836356, 2.842002, 6.025454], [2.825492, 2.826347, 13.986457], [2.998018, 2.684048, 21.869067], [-0.041004, 0.027728, 0.080934], [5.652, 5.652, 7.992261], [5.653615, 5.528851, 15.980844], [2.826, 2.826, 7.992261], [2.817752, 2.703219, 15.971648], [5.657652, 5.52828, 4.061024], [5.652, 5.652, 11.988391], [5.626837, 5.73329, 19.988371], [2.81749, 2.690887, 3.974419], [2.826, 2.826, 11.988391], [2.837337, 2.914928, 19.968144], [2.827253, 5.594753, 2.036269], [2.825328, 5.651693, 9.990326], [2.817605, 5.633536, 17.949517], [-0.013957, 2.78132, 2.036215], [5.652672, 2.825693, 9.990326], [5.648367, 2.806868, 17.965221], [2.828379, 5.622233, 6.020121], [2.826672, 5.652307, 13.986457], [5.647913, 2.794027, 6.019735], [5.651328, 2.826307, 13.986457], [5.675931, 2.86518, 22.078257], [1.377015, 1.377301, 23.814991], [1.118428, 1.674115, 31.430515], [1.123894, 1.699622, 39.300371], [4.091409, 1.096929, 24.096554], [4.007595, 1.148389, 32.143387], [4.010477, 1.179582, 40.00713], [4.083113, 1.158164, -0.00255], [1.655462, 4.4501, 23.655362], [1.652057, 4.560868, 31.514077], [1.649825, 4.579349, 39.376775], [4.4587, 4.101177, 24.259235], [4.541223, 4.035142, 32.226948], [4.532669, 4.068395, 40.105643], [4.509298, 4.0294, 0.012271], [0.41766, -0.282707, 25.904635], [0.471484, 0.207886, 33.742237], [0.467875, 0.221164, 41.562738], [2.404422, 3.020229, 26.003898], [2.280054, 2.955055, 33.851782], [2.301489, 2.98507, 41.698889], [1.23957, 1.700074, 28.283695], [1.213539, 1.7338, 36.189242], [1.228944, 1.729027, 43.964082], [3.90113, 1.178967, 27.607981], [3.93466, 1.215782, 35.455815], [3.93693, 1.224185, 43.320349], [1.663395, 4.461303, 28.271133], [1.728053, 4.516379, 36.081659], [1.75928, 4.572472, 43.861719], [4.42829, 4.014751, 27.551698], [4.449174, 3.99836, 35.348233], [4.518875, 3.959415, 43.285866], [5.402373, 5.615567, 21.906212], [5.185336, 5.497997, 29.927237], [5.191229, 5.524274, 37.795238], [5.251202, 5.503147, 45.562116], [3.380041, 2.769564, 29.819938], [3.382659, 2.777106, 37.685693], [3.284372, 2.847727, 45.502099], [5.709166, 5.662359, 23.942653], [5.655826, 5.680629, 31.828732], [5.653649, 5.707548, 39.680068], [2.81293, 2.787148, 23.994736], [2.829826, 2.854629, 31.828732], [2.836185, 2.88203, 39.686823], [2.802686, 2.866123, 0.016835], [5.636931, 5.783951, 27.931284], [5.657356, 5.69208, 35.768737], [5.69186, 5.753113, 43.560173], [2.839367, 2.861689, 27.915882], [2.831356, 2.86608, 35.768737], [2.773895, 2.878007, 43.603134], [2.857697, 5.551504, 25.881276], [2.866565, 5.470874, 33.807795], [2.863226, 5.501588, 41.663855], [5.664594, 3.152772, 25.920379], [5.612753, 2.641871, 33.784818], [5.624268, 2.67164, 41.633957], [2.820619, 0.120516, 22.133796], [2.7839, 0.24796, 29.850112], [2.796148, 0.261286, 37.72968], [2.766336, 0.282289, 45.560011], [0.065651, 3.137785, 29.869161], [0.04996, 3.09029, 37.752657], [-0.179303, 3.226916, 45.529877]]}}, "run_times": ["r²SCAN relaxation of a strained layer in the DFT code, 4 runs (20 atoms): 16 to 122 s each on 16 vCPUs (AMD EPYC, Intel Xeon).", "r²SCAN bands and permittivity of a strained layer in the DFT code, 2 runs (20 atoms): 78 to 181 s each on 16 vCPUs (Intel Xeon).", "r²SCAN, HSE06, dielectric-dependent hybrid and spin–orbit levels of a strained layer in the DFT code, 2 runs (20 atoms): 92 to 260 s each on 16 vCPUs (AMD EPYC, Intel Xeon).", "r²SCAN relaxation of the superlattice (120 atoms): 572 s on 16 vCPUs (Intel Xeon)."]}